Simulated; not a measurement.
{"formula": "V3Sb", "space_group": "Pm-3n", "property": "plasma frequency and Fermi velocity", "method": {"name": "r²SCAN", "program": "The DFT code and BoltzTraP2 26.3.1", "known_error": "In our tests on 28 metals, its plasma frequencies missed the measured ones by 13% in the median and were mostly too high, most of all in the magnets Fe and FeSn, at 1.7 and 2.6 times the measured."}, "notes": ["BoltzTraP2 interpolated the bands from 1015 irreducible k-points. The sums over the Fermi surface are at 300 K, without spin–orbit coupling. The plasma frequency is Drude's, unscreened. All electrons are taken to have one mean free path λ, which isn't calculated. Correlations that make electrons heavier are left out."], "values": {"plasma_frequency_eV": 1.87, "rms_fermi_velocity_1e5_m_per_s": 2.11, "resistivity_times_mean_free_path_1e-16_ohm_m2": 31.4}, "structure": {"cell": {"a": 4.905}, "sites": [["V", "6c", 0.25, 0, 0.5], ["Sb", "2a", 0, 0, 0]], "relaxed_in": "r²SCAN", "starting_structure": "a measured one from the Crystallography Open Database"}, "ground_state": {"method": "r²SCAN", "program": "dft", "energy_above_hull_meV_per_atom": 0, "magnetic_order": "none"}, "run_times": {"this_property": ["r²SCAN single point with band energies, 3 runs (8 atoms, 500 k-points): from 4 s (bands at 40 k-points) to 9 s (bands at 168 k-points) on 4 vCPUs (AMD EPYC), summing to 19 s.", "r²SCAN single point with band energies, 6 runs (8 atoms, 500 k-points): from 6 s (bands at 320 k-points) to 19 s (bands at 1,015 k-points) on 16 vCPUs, summing to 54 s.", "BoltzTraP2, band interpolation and Boltzmann transport, 5 runs (8 atoms, 10 bands): from 4 s (40 irreducible k-points) to 20 s (1,015 irreducible k-points) on 4 vCPUs (AMD EPYC), summing to 39 s.", "Together these used 18 vCPU-minutes."]}}